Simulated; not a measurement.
{"formula": "BaCa(HPO4)2", "space_group": "P2_1/c", "property": "relaxed structure and formation energy", "method": {"name": "r²SCAN", "program": "dft", "known_error": "On oxides and halides in our tests, it missed measured formation enthalpies by 0.07 eV per atom and volumes by 1% on average. Its competing phases and elements may have used any of our builds. Put on one zero, their energies agreed within 0.13 meV per atom in nine of ten, but about one magnetic run in fifty ended in another state."}, "notes": ["The hull is built from a list of measured and predicted phases of these elements, in the same method. Most of those were relaxed by a learned potential and then loosely by DFT, which in a few left the potential's cell as it was.", "A label such as H1 counts that element's sites, in the structure's order.", "The formation energy is relative to bcc Ba, fcc Ca, H₂ molecules, black P (measured enthalpies usually start from red P or else from white P, which lies higher) and O₂ molecules.", "Our list of phases has no other structure of this formula, so none was compared.", "The gap in r²SCAN is typically 20 to 30% too narrow, by our tests."], "structure": {"cell": {"a": 9.855, "b": 7.931, "c": 9.538, "beta": 115.64}, "sites": [["Ba", "4e", 0.2251, 0.1435, 0.0528], ["Ca", "4e", 0.2755, 0.6414, 0.2117], ["H", "4e", 0.0496, 0.6644, 0.3407], ["H", "4e", 0.4912, -0.0275, 0.3745], ["P", "4e", 0.0729, 0.5655, 0.836], ["P", "4e", 0.4988, 0.7395, 0.5751], ["O", "4e", 0.0264, 0.7345, 0.8951], ["O", "4e", 0.0766, 0.5287, 0.2561], ["O", "4e", 0.1412, 0.6095, 0.7245], ["O", "4e", 0.1779, 0.0284, 0.481], ["O", "4e", 0.3509, 0.6627, 0.557], ["O", "4e", 0.3611, 0.1377, 0.8271], ["O", "4e", 0.4859, 0.0892, 0.3283], ["O", "4e", 0.4941, 0.7159, 0.9167]], "relaxed_in": "r²SCAN", "before_relaxation": {"source": "a measured one from the Crystallography Open Database", "space_group": "P2_1/c", "cell": {"a": 9.865, "b": 7.93, "c": 9.47, "beta": 115.78}, "sites": [["Ba", "4e", 0.225, 0.1419, 0.0545], ["Ca", "4e", 0.2733, 0.6392, 0.2101], ["H", "4e", 0.03, 0.68, 0.327], ["H", "4e", 0.47, 0.01, 0.36], ["P", "4e", 0.0729, 0.5637, 0.8335], ["P", "4e", 0.4995, 0.7416, 0.5762], ["O", "4e", 0.0285, 0.7306, 0.8968], ["O", "4e", 0.0762, 0.5289, 0.2594], ["O", "4e", 0.1404, 0.6085, 0.7222], ["O", "4e", 0.1767, 0.0327, 0.4769], ["O", "4e", 0.3517, 0.6616, 0.5528], ["O", "4e", 0.3607, 0.1394, 0.829], ["O", "4e", 0.4873, 0.0898, 0.3298], ["O", "4e", 0.4958, 0.7152, 0.916]]}}, "values": {"formation_energy_eV_per_atom": -2.605, "energy_above_hull_meV_per_atom": 0, "cohesive_energy_eV_per_atom": 5.34, "band_gap_eV": 6.21, "gap_is_direct": true, "least_direct_gap_eV": 6.21, "density_g_per_cm3": 3.65, "volume_Å3_per_atom": 12.0, "magnetic_order": "none", "dimensions_of_bonding": 3, "is_polar": false, "nearest_neighbours_Å": {"H–O": 1.02, "P–O": 1.52, "Ca–O": 2.35, "Ba–O": 2.68}, "neighbours": {"Ba": "10 O (9 at 2.68 to 2.99 and 1 at 3.44 Å) [1 more O at 3.75 Å]", "Ca": "9 O (7 at 2.35 to 2.57 and 2 at 3.05 Å)", "H1": "1 O at 1.03 Å, facing 1 O at 1.44 Å (O–H···O 177°)", "H2": "1 O at 1.02 Å, facing 1 O at 1.54 Å (O–H···O 170°)", "P1 and P2": "4 O at 1.52 to 1.61 Å", "O1": "1 H at 1.03 Å, 1 P at 1.60 Å, 1 Ba at 2.90 Å and 1 Ca at 3.05 Å", "O2": "1 H at 1.44 Å (bonded to another atom), 1 P at 1.54 Å, 1 Ca at 2.35 Å and 1 Ba at 2.90 Å", "O3": "1 P at 1.52 Å, 1 Ca at 2.41 Å and 2 Ba at 2.93 and 3.44 Å", "O4 and O8": "1 P at 1.52 to 1.53 Å, 1 Ca at 2.40 to 2.47 Å and 1 Ba at 2.68 to 2.88 Å", "O5": "1 P at 1.52 Å, 2 Ca at 2.47 and 3.05 Å and 1 Ba at 2.72 Å", "O6": "1 P at 1.52 Å, 1 Ca at 2.45 Å and 2 Ba at 2.94 and 2.99 Å", "O7": "1 H at 1.02 Å, 1 P at 1.61 Å, 1 Ca at 2.57 Å and 1 Ba at 2.80 Å"}, "shortest_distances_of_other_pairs_Å": {"Ca–P": 3.15, "Ba–P": 3.51}, "lowest_mixture_of_other_formulas": [{"formula": "BaHPO4", "space_group": "Pnma", "share_of_atoms": 0.5, "formation_energy_eV_per_atom": -2.607, "structure_is_from": "the Materials Project"}, {"formula": "CaHPO4", "space_group": "P1", "share_of_atoms": 0.5, "formation_energy_eV_per_atom": -2.592, "structure_is_from": "the Materials Project"}], "energy_above_that_mixture_meV_per_atom": -6}, "measured": ["Measured at 293 K: a = 9.865 Å, b = 7.930 Å, c = 9.470 Å and β = 115.78° (Solid State Sciences 1, 15, 1999; COD 1519005). The relaxed volume is 0.8% larger. In the measured cell, the relaxed fractional coordinates put every atom but H within 0.05 Å of its measured place, and every H within 0.36 Å. A measured place of H is often rough, above all where it was found with X-rays, which hardly see H and put it too near the atom that it is bonded to.", "Measured: volume 11.91 Å³/atom (293 K, diffraction)."], "notes_on_the_results": {"notes": ["DFT reaches this structure both by itself and after a learned potential has taken the relaxation's first steps. No distortion of lower symmetry was looked for, except any that an order of spins or orbitals brings, so the crystal may be unstable against one.", "Through its 10 O, Ba shares a face with 1 Ca, edges with 1 Ba, 4 Ca and 3 P, and corners with 2 Ba and 4 P. Through its 9 O, Ca shares a face with 1 Ba, edges with 4 Ba and 3 P, and corners with 2 Ca and 3 P. Through its 4 O, P1 shares edges with 1 Ba and 1 Ca, and corners with 3 Ba and 2 Ca. Through its 4 O, P2 shares edges with 2 Ba and 2 Ca, and corners with 1 Ba and 1 Ca.", "The relaxed crystal is itself among the listed phases, one from the Materials Project, and the Materials Project or the COD lists a sample in its space group.", "No moments survive from a start with parallel spins.", "The band gap is direct, at Γ."]}, "run_times": {"relaxation_and_ground_state": ["The learned potential PET-MAD, first guess at the structure, which DFT may not use (56 atoms): 15 s on 4 vCPUs (Intel Xeon).", "r²SCAN single point, 3 runs (56 atoms): from 17 s (16 k-points, spin-polarised) to 28 s (64 k-points) on 16 vCPUs (AMD EPYC), summing to 65 s.", "r²SCAN relaxation, 2 runs (56 atoms): 21 s (18 k-points, 8 steps) and 22 s (16 k-points, 7 steps) on 16 vCPUs (AMD EPYC).", "r²SCAN single point with band energies, 2 runs (56 atoms, 16 k-points): 11 s (bands at 5 k-points) and 29 s (bands at 68 k-points) on 16 vCPUs (AMD EPYC).", "Together these used 40 vCPU-minutes."]}}